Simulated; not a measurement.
{"formula": "NaLiSnO3", "space_group": "C2/m", "property": "band gap", "method": {"name": "HSE06, without phonons or spin–orbit coupling, but for the values that name the coupling", "program": "dft", "known_error": "In our tests on crystals other than halides to which it gave 4 to 6 eV, HSE06 missed 14 measured band gaps by 0.4 eV on average, nearly always too narrow, and 28 edges of absorption by as much, either way."}, "notes": ["HSE06's band edges were sought on its k-mesh, at points where the ground state's bands lie at or near their edges, and where its own levels pointed to a narrower gap. So a place that symmetry doesn't fix is usually taken from those bands, and is only rough.", "The change that spin–orbit coupling makes to the gap is from HSE06 made self-consistent with it.", "Coordinates of k are in the reciprocal axes of the conventional cell."], "values": {"band_gap_eV": 4.77, "gap_type": "indirect", "valence_top_at": "near k = (0.2, 0, 0.4)", "conduction_bottom_at": "Γ", "least_direct_gap_eV": 4.88, "least_direct_gap_at": "Γ", "band_gap_with_spin_orbit_eV": 4.77, "least_direct_gap_with_spin_orbit_eV": 4.88}, "structure": {"cell": {"a": 5.429, "b": 9.311, "c": 5.5, "beta": 107.66}, "sites": [["Na", "4g", 0, 0.3438, 0], ["Li", "2a", 0, 0, 0], ["Li", "2d", 0, 0.5, 0.5], ["Sn", "4h", 0, 0.1671, 0.5], ["O", "4i", 0.1994, 0, 0.7295], ["O", "8j", 0.2425, 0.3269, 0.7118]], "relaxed_in": "r²SCAN", "starting_structure": "a calculated one from the Open Quantum Materials Database"}, "ground_state": {"method": "r²SCAN", "program": "dft", "energy_above_hull_meV_per_atom": 8, "band_gap_eV": 3.79, "band_gap_with_spin_orbit_eV": 3.8, "magnetic_order": "none"}, "run_times": {"this_property": ["HSE06 single point with band energies, 2 runs (12 atoms): 13 s (36 k-points, bands at 6 k-points) and 13 s (3×3×3 k-mesh, bands at 2 k-points) on 16 vCPUs (Intel Xeon).", "HSE06+SOC single point with band energies (12 atoms, 3×3×3 k-mesh, bands at 2 k-points): 2.1 min on 16 vCPUs (Intel Xeon).", "Together these used 41 vCPU-minutes."]}}